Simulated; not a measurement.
{"formula": "SrAl2O4", "space_group": "P6_3", "property": "Bader charges", "method": {"name": "r²SCAN, with Bader's analysis of the density", "program": "our DFT code", "known_error": "In our tests on over 100 crystals, our DFT code's and VASP's mean charges of an element differed by 0.01 e in the median, and by about 0.3 e at most, in perchlorates, where our DFT code's match a calculation with all the electrons."}, "notes": ["A Bader charge is not an oxidation state: in a salt it's usually smaller, and in an alloy it also counts how the atoms share the space.", "Our own script averages the atoms' charges, and gives any maximum of the density on a bond between two like atoms of a non-metal or metalloid to those atoms.", "The remaining notes are on the crystal's structure and ground state.", "A real form can lie above another if it is made at high pressure or temperature. DFT can also misrank two forms, as r²SCAN puts rutile above anatase, and hcp Co above bcc.", "The gap in r²SCAN is typically 20 to 30% too narrow, by our tests."], "caution": "The crystal's structure or ground state is in some doubt; see the notes after the results.", "values": {"mean_charges_e": {"Sr": 1.66, "Al": 2.56, "O": -1.69}, "mean_basin_volumes_Å3": {"Sr": 17.9, "Al": 3.5, "O": 17.8}}, "structure": {"cell": {"a": 8.903, "c": 8.402}, "sites": [["Sr", "2a", 0, 0, 0], ["Sr", "2b", "1/3", "2/3", 0.0166], ["Sr", "2b", "1/3", "2/3", 0.4787], ["Al", "6c", 0.016, 0.3392, 0.3125], ["Al", "6c", 0.02, 0.3364, 0.7049], ["O", "6c", 0.0937, 0.5515, 0.2401], ["O", "6c", 0.0945, 0.3676, 0.5083], ["O", "6c", 0.1112, 0.2309, 0.2207], ["O", "6c", 0.2083, 0.4183, 0.8214]], "relaxed_in": "r²SCAN", "starting_structure": "a calculated one from the Materials Project"}, "ground_state": {"method": "r²SCAN", "program": "our DFT code", "energy_above_hull_meV_per_atom": 7, "magnetic_order": "none"}, "notes_on_the_results": {"notes": ["The remaining notes are on the crystal's structure and ground state.", "The crystal lies 7 meV per atom above another structure of this formula, a measured one (COD 2002284) in space group P2_1."]}, "run_times": {"this_property": ["Our DFT code, r²SCAN single point with Bader charges (42 atoms, 5×5×5 k-mesh): 13 s on 16 vCPUs (AMD EPYC)."]}}